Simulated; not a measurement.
{"formula": "Co2O3", "space_group": "Pbca", "property": "band gap under pressure", "method": {"name": "r²SCAN+U (U = 2.3 eV on Co), from cells of slightly less and more volume with the shape and atoms relaxed, at 0 K", "program": "dft", "known_error": "In our tests of r²SCAN on nine mostly stiff crystals without moments, the gap's dE/d ln V was on average 1.0 eV from the measured one and its dE/dP 7 meV per GPa, though a soft crystal's error per GPa can be many times that."}, "notes": ["The remaining notes are on the crystal's structure and ground state.", "In a compound of low-spin Fe, Co or Ni without moments, the gap in r²SCAN+U can be too wide as well as too narrow."], "caution": "Some of these results are doubtful; see the notes after them.", "structure": {"cell": {"a": 4.789, "b": 5.056, "c": 13.791}, "sites": [["Co", "8c", 0.0008, 0.1762, 0.0763], ["Co", "8c", 0.0004, 0.2462, 0.8235], ["O", "8c", 0.1425, 0.1139, 0.2027], ["O", "8c", 0.1509, 0.6617, 0.5513], ["O", "8c", 0.1966, 0.5331, 0.8764]], "relaxed_in": "r²SCAN+U (U = 2.3 eV on Co)", "starting_structure": "a guess, made by putting other elements into another crystal's structure, and relaxing or resizing it with learned potentials"}, "values": {"gap_slope_with_pressure_meV_per_GPa": 5.6, "gap_slope_with_log_volume_eV": -1.56, "least_direct_gap_slope_with_log_volume_eV": null, "hydrostatic_bulk_modulus_GPa": 279}, "ground_state": {"method": "r²SCAN+U", "program": "dft", "energy_above_hull_meV_per_atom": 66, "band_gap_eV": 2.27, "magnetic_order": "none"}, "notes_on_the_results": {"notes": ["With 2% less and more volume (steps of 0.02 in ln V), and the shape and atoms relaxed, the pressure changes by +5.84 and −5.31 GPa, which is a bulk modulus of 279 GPa. Each 1% of volume changes a by 0.32%, b by 0.33% and c by 0.35%.", "The r²SCAN+U gap changes by +32 meV when squeezed and by −31 meV when stretched, so dE/d ln V is −1.56 eV and dE/dP is 5.6 meV per GPa.", "The least direct gap changes by +17 meV when squeezed and by −27 meV when stretched. Those make no single slope. The squeezed side alone gives a dE/d ln V of −0.83 eV and the stretched side −1.35, and neither counts as a result.", "The remaining notes are on the crystal's structure and ground state.", "Another structure of this formula, one built by analogy with a form of Fe₂O₃, in space group R-3c, lies 22 meV per atom below the crystal."]}, "run_times": {"this_property": ["r²SCAN+U relaxation in a fixed cell, 6 runs (40 atoms, 120 k-points): from 27 s (1 step) to 62 s (3 steps) on 16 vCPUs (Intel Xeon), summing to 4.6 min.", "r²SCAN+U single point with band energies, 3 runs (40 atoms, 120 k-points, bands at 35 k-points): 22 to 44 s each on 16 vCPUs (Intel Xeon), summing to 1.8 min.", "Together these used 1.7 vCPU-hours."]}}